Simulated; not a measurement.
{"film": "amorphous Ga–Zn oxide (Ga:Zn = 1:2)", "defect": "an oxygen vacancy", "method": "Plane-wave PAW DFT in VASP 6.6.1, with the potentials In_d, Ga_d_GW, Zn, O and H, at 450 eV, in a periodic amorphous cell of about 72 metal atoms, made self-consistent at the one k-point (¼, ¼, ¼). Each run begins with a rough one in PBEsol, which in a charged cell gives a BRMIX warning, as it starts from neutral atoms. Every run is a single point at a structure that r²SCAN relaxed in our DFT code, in a cell that a learned potential had quenched. A defect's structure is a minimum from a search about one site. It needn't be the lowest there, nor its charge the stable one. The cell has one defect for about 100 O, and a uniform background cancels any charge. Its O are matched to the perfect film's by the least movement, which also names any vacant site, and a distance from the defect is from the nearest of that site and its H. The O K edge is the absorption of X-rays by one O's 1s electron, in the dipole approximation, as the mean of three polarisations. The cell is made self-consistent, without spin, with a whole 1s electron or half of one taken from that O and from the cell, in the meta-GGA r²SCAN or LAK. With that density held, the empty levels are found at four special k-points. A line's energy is its level, plus the cost in total energy of the whole hole in the same functional, plus one constant for each method, which puts crystalline ZnO's highest peak at 537.6 eV, the median of seven published spectra, which span 1.1 eV. Lines are Gaussians, 1 eV wide at half height, and there are no vibrations or excitations of a second electron. Everything is for 528 to 548 eV. The edge is where the cross-section first reaches 0.25 Mb, the mean energy is weighted by it, and a peak is a maximum that stands out by 3% of the highest. An initial-state shift is the depth of r²SCAN's 1s level with no hole, less the mean in the perfect cell. For that, the levels of the half of the atoms that lie furthest from the defect are aligned with the perfect cell's. The O is the hydroxyl's, or at a vacancy the one within 4 Å whose level the vacancy changes most, up or down. It's compared with the O at the same site of the perfect film. A film's spectrum would be the mean over all its O. The initial-state shifts aren't corrected for the charged defect's periodic images or background. In, Ga and Zn count as bonded to O within 2.65, 2.35 and 2.5 Å, and to H within 2.45, 2.2 and 2.25, and H to O within 1.3.", "film's_making": "The film is modelled by 7 cubic, periodic and stoichiometric cells of 156 atoms, with no surface and no hydrogen of their own. A learned potential cooled each from a melt, at 30 K/ps from 1,900 to 700 K, at no pressure. Most compositions were cooled more slowly, but those like this one then tend to crystallise. 1 more of this film's cells was dropped for beginning to crystallise. r²SCAN relaxed the cells to zero pressure, though a cube keeps a shear stress of about 1 GPa, and aged them: it put a vacancy (neutral, and +2) or a proton at each O, or a hydride beside each metal atom, relaxed, undid that and relaxed again, and kept any form that was over 0.04 eV lower with no O–O or metal–metal bond. A wider search can still find lower ones. A sputtered or ALD film isn't made so, and its structure may differ.", "known_errors": "At three sites in r²SCAN with a whole hole, a 3×3×3 mesh in place of the four k-points changed the cross-section by 1% on average, and moved the edge and peaks by at most 0.1 eV, though a faint peak can come or go. No larger cell was tried, and no second code has repeated a spectrum.", "lab_check": "Six measured peaks of crystalline β-Ga₂O₃, In₂O₃ and Mg(OH)₂ were compared with our nearest ones. On the scale that we had fixed beforehand, from the highest peaks of ZnO and MgO, r²SCAN's with a whole hole were 1.0 eV off on average, or 30% of the peaks' spacing, which misses our bar of 15%. That matched different peaks of MgO, so after seeing the spectra we set the scale here on ZnO alone. On it the miss is 0.5 eV (15%) with a whole hole in either functional, which is no fresh test. Half a hole does as well on the oxides, but gives no separate first peak in the hydroxide. The heights weren't checked, and we found no measured spectrum of a film like these or of a defect.", "series": "O K edges: oxygen vacancies in amorphous Ga–Zn oxide (Ga:Zn = 1:2)", "cell": {"name": "cell 1, site 154, from a later search", "atoms_with_no_defect": "Ga24 Zn48 O84", "side_Å": 12.56, "film's_density_g/cm³": 5.14}, "charge": "+2", "metals_about_the_vacant_site_in_the_perfect_film": "Zn4", "atoms_within_4_Å_of_the_defect_or_described_below,_by_their_numbers_in_this_cell,_xyz_in_Å": "the vacant site: 0.00 0.00 0.00; Zn 50: -1.67 0.75 1.23; O 146: -0.95 2.17 -0.15; Zn 35: 2.21 -0.66 1.24; O 101: 1.05 -2.32 0.65; O 95: -1.26 -0.61 2.47; Zn 25: 1.02 -2.31 -1.30; Ga 14: 0.58 3.05 0.42; O 141: 1.07 1.39 -2.77; O 119: -3.27 -0.16 0.42; Zn 43: 2.68 1.20 -1.60; O 83: 3.33 -0.27 -0.44; O 133: 1.99 -1.34 -2.59; O 89: 2.25 2.76 -0.40; O 121: -1.62 -3.19 0.49; O 127: 0.44 2.82 2.22; Zn 34: -1.08 0.96 -3.36; Zn 38: -2.47 -2.06 1.87; O 112: 1.55 -0.42 3.37; O 135: -0.46 -3.08 -2.23; O 126: -2.83 0.26 -2.61; Ga 10: -0.20 -3.56 1.72; O 99: 3.42 0.93 1.82; Ga 0: -0.24 -0.29 3.97", "about_this_form": ["The film doesn't go back once this defect is undone, so its changes include a lasting rearrangement."], "O": "atom 101", "is": "the most changed O within 4 Å", "neighbours_(and_how_many_O_each_metal_has)": "Zn at 1.95 Å (3 O), Zn at 1.99 Å (4 O), Ga at 2.06 Å (5 O), Zn at 2.11 Å (5 O)", "from_the_defect_Å": 2.63, "in_the_perfect_film": "Ga at 1.92 Å (5 O), Zn at 1.93 Å (4 O), Zn at 1.95 Å (4 O), Zn at 2.39 Å (5 O)", "moved_from_there_Å": 0.28, "initial-state_shift_in_r²SCAN_eV": 0.32, "of_which_the_change_from_the_perfect_film_eV": 0.68, "absorption_in_the_perfect_film": {"cross-section_in_Mb_at_every_0.5_eV_from_528_eV": {"r²SCAN, whole hole": "0.00 0.00 0.00 0.00 0.00 0.00 0.02 0.07 0.15 0.29 0.55 0.90 1.16 1.12 1.03 1.03 0.99 0.85 0.75 0.74 0.67 0.58 0.51 0.48 0.50 0.52 0.49 0.46 0.47 0.43 0.37 0.35 0.38 0.42 0.43 0.43 0.42 0.38 0.38 0.39 0.40", "r²SCAN, half a hole": "0.00 0.00 0.00 0.00 0.01 0.02 0.06 0.10 0.16 0.29 0.50 0.74 0.91 1.00 1.09 1.16 1.16 1.08 1.08 1.00 0.86 0.72 0.64 0.62 0.63 0.61 0.60 0.64 0.60 0.50 0.44 0.44 0.48 0.49 0.50 0.51 0.46 0.45 0.46 0.46 0.45", "LAK, whole hole": "0.00 0.00 0.00 0.00 0.00 0.01 0.03 0.09 0.18 0.34 0.61 0.92 1.12 1.07 1.00 0.99 0.93 0.79 0.73 0.71 0.63 0.55 0.46 0.45 0.48 0.51 0.47 0.45 0.45 0.40 0.35 0.33 0.37 0.41 0.43 0.42 0.40 0.38 0.38 0.39 0.38"}, "peaks_in_eV_(and_Mb)": {"r²SCAN, whole hole": "534.1 (1.17), 545.5 (0.43)", "r²SCAN, half a hole": "535.7 (1.17), 541.5 (0.64), 545.3 (0.51)", "LAK, whole hole": "534.1 (1.13), 540.5 (0.51), 544.9 (0.43)"}, "edge_eV": {"r²SCAN, whole hole": 532.4, "r²SCAN, half a hole": 532.36, "LAK, whole hole": 532.26}, "mean_energy_eV": {"r²SCAN, whole hole": 538.69, "r²SCAN, half a hole": 538.98, "LAK, whole hole": 538.64}}, "absorption_with_the_defect": {"cross-section_in_Mb_at_every_0.5_eV_from_528_eV": {"r²SCAN, whole hole": "0.00 0.00 0.00 0.00 0.00 0.00 0.01 0.06 0.20 0.49 0.91 1.21 1.26 1.20 0.96 0.78 0.74 0.71 0.65 0.59 0.61 0.67 0.63 0.54 0.53 0.49 0.46 0.47 0.47 0.43 0.40 0.41 0.43 0.44 0.42 0.37 0.36 0.36 0.37 0.35 0.32", "r²SCAN, half a hole": "0.00 0.00 0.00 0.00 0.00 0.01 0.04 0.11 0.23 0.45 0.78 1.03 1.22 1.23 1.09 1.04 1.01 0.93 0.81 0.75 0.79 0.83 0.77 0.72 0.67 0.61 0.60 0.62 0.57 0.49 0.49 0.52 0.56 0.54 0.47 0.43 0.42 0.44 0.43 0.38 0.37", "LAK, whole hole": "0.00 0.00 0.00 0.00 0.00 0.01 0.04 0.12 0.31 0.63 0.94 1.09 1.15 1.06 0.84 0.76 0.76 0.71 0.61 0.57 0.62 0.67 0.61 0.53 0.50 0.47 0.45 0.45 0.44 0.40 0.38 0.40 0.41 0.42 0.41 0.36 0.35 0.37 0.38 0.35 0.32"}, "peaks_in_eV_(and_Mb)": {"r²SCAN, whole hole": "534.0 (1.26), 538.6 (0.67), 544.6 (0.44)", "r²SCAN, half a hole": "534.2 (1.26), 538.4 (0.83), 544.2 (0.56)", "LAK, whole hole": "534.0 (1.15), 538.5 (0.67), 544.6 (0.42)"}, "edge_eV": {"r²SCAN, whole hole": 532.12, "r²SCAN, half a hole": 532.06, "LAK, whole hole": 531.87}, "mean_energy_eV": {"r²SCAN, whole hole": 538.46, "r²SCAN, half a hole": 538.71, "LAK, whole hole": 538.39}}, "change_from_the_perfect_film_eV": {"edge": {"r²SCAN, whole hole": -0.28, "r²SCAN, half a hole": -0.3, "LAK, whole hole": -0.39}, "mean energy": {"r²SCAN, whole hole": -0.23, "r²SCAN, half a hole": -0.27, "LAK, whole hole": -0.25}}, "run_times": ["r²SCAN ground state, with core levels and field gradients, in VASP, 2 runs (155 to 156 atoms): 458 to 684 s each on 16 vCPUs (AMD EPYC, Intel Xeon).", "r²SCAN single point with a core hole, and its absorption at that density, in VASP, 2 runs (155 to 156 atoms): 1,338 to 1,632 s each on 16 vCPUs (AMD EPYC, Intel Xeon).", "r²SCAN single point with half a core hole, and its absorption at that density, in VASP, 2 runs (155 to 156 atoms): 1,289 to 1,475 s each on 16 vCPUs (AMD EPYC).", "LAK single point with a core hole, and its absorption at that density, in VASP, 2 runs (155 to 156 atoms): 1,594 to 1,825 s each on 16 vCPUs (AMD EPYC, Intel Xeon).", "LAK ground state, with core levels and field gradients, in VASP, 2 runs (155 to 156 atoms): 678 to 1,001 s each on 16 vCPUs (AMD EPYC, Intel Xeon)."]}